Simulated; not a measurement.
{"formula": "Y2Au3Zn", "space_group": "Fmmm", "property": "Mössbauer parameters", "of": {"nucleus": "197Au"}, "method": {"name": "r²SCAN", "program": "dft", "known_error": "Those of linear gold(I) were 11 to 38% too small, and those of square-planar gold(III) up to 1.9 mm/s off, most of all where the measured one is near zero."}, "notes": ["Spin–orbit coupling is left out, which can move the gradients at and beside Au. In our tests it moved some heavy elements' by next to nothing, and Bi's in Bi₂Se₃ by over half.", "The line was fitted to shifts from −1.47 to +2.45 mm/s, so one outside that range may be further off."], "values": {"sites": {"Au1": {"isomer_shift_mm_per_s": null, "quadrupole_splitting_mm_per_s": 4.16, "Vzz_1e21_V_per_m2": 39.3, "asymmetry": 0.0, "Vzz_axis": "along a"}, "Au2": {"isomer_shift_mm_per_s": null, "quadrupole_splitting_mm_per_s": 4.3, "Vzz_1e21_V_per_m2": 40.5, "asymmetry": 0.01, "Vzz_axis": "along a"}}}, "structure": {"cell": {"a": 6.915, "b": 9.191, "c": 15.906}, "sites": [["Y", "8f", 0.25, 0.25, 0.25], ["Y", "8g", 0.2468, 0, 0], ["Au", "8i", 0, 0, 0.1723], ["Au", "16m", 0, 0.2394, 0.4136], ["Zn", "8i", 0, 0, 0.3329]], "relaxed_in": "r²SCAN", "starting_structure": "a calculated one from the Alexandria database"}, "ground_state": {"method": "r²SCAN", "program": "dft", "energy_above_hull_meV_per_atom": 36, "magnetic_order": "none"}, "notes_on_the_results": {"notes": ["The parameters are for atoms at rest. Velocities are for the γ ray of 77.3 keV. The splitting has the sign of eQVzz, for the ground level's tabulated quadrupole moment Q of +547 mb (Stone, IAEA, INDC(NDS)-0833, 2021). A site's number counts its element's sites in the structure's order.", "At Au1 the isomer shift comes out as +4.87 mm/s.", "At Au2 the isomer shift comes out as +4.82 mm/s.", "By Löwdin's projections in the DFT code, Au1's d orbitals hold 9.65 electrons, and dxy + dx²−y² − (dxz + dyz)/2 − dz² is −0.03, with z along the axis of Vzz; Au2's d orbitals hold 9.65 electrons, and dxy + dx²−y² − (dxz + dyz)/2 − dz² is −0.04, with z along the axis of Vzz. These counts move charge from anions to cations, so they compare only between sites with like neighbours, and to about 0.03 electron. A positive imbalance makes Vzz more positive, but uneven p orbitals, which aren't counted, often outweigh it.", "The isomer shift is against a source in Pt, from the density at the nucleus by a straight line that is fitted to the measured shifts of 12 sites. It misses those by nearly a fifth of their range, so the shift isn't given as a value."]}, "run_times": {"this_property": ["r²SCAN single point with electric field gradients (12 atoms, 768 k-points): 1.7 min on 4 vCPUs (Intel Xeon).", "r²SCAN single point with electric field gradients on a coarser k-mesh as a check (12 atoms, 384 k-points): 71 s on 4 vCPUs (Intel Xeon).", "r²SCAN single point (12 atoms, 384 k-points): 18 s on 16 vCPUs (Intel Xeon).", "Together these used 16 vCPU-minutes."]}}